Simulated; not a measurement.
{"material": "amorphous Ge₈Se₆₅Te₂₇", "family": "infrared chalcogenide glasses", "design": {"base": "Se", "second": "Ge", "second_percent": 8, "third": "Te", "third_percent": 27, "fourth": null, "fourth_percent": 0}, "nominal_atomic_percent": {"Ge": 8.0, "Se": 65.0, "Te": 27.0}, "method": "One cell of this glass, which learned potentials quenched from the melt and DFT then relaxed. One cell's values scatter about the glass's. The melts were cooled under a load, which was chosen to bring six trial glasses near their measured densities. So fast a quench leaves more disorder than a real glass has, and the composition may really crystallise or unmix. VASP then calculated the cells in r²SCAN+rVV10 at one k-point, without spin. A cell counts as relaxed if no force is over 0.15 eV/Å. A learned potential proposes how the ions follow a strain or a field, and directions in which it slides are pinned. That can leave one cell's modulus a fifth too high. The moduli are Voigt's averages, an upper bound. Neighbours are counted within 0.4 Å of the sum of their covalent radii but not across four-membered rings, and their means are over the atoms. The mean bond length averages each kind of bond's median. The formation energy is from the elements' crystals and molecules, whose runs had their own cutoff and k-meshes, with no correction. The electrons' responses are plain r²SCAN's. The spectrum is of independent electrons on a finer mesh, with the empty bands raised by HSE06's shift. Tauc's line is fitted where α is 100,000 to 400,000 per cm. The index is at 1550 nm, from that spectrum alone. The index leaves out the defects' absorption, below the Tauc gap or under 0.25 eV in r²SCAN. A nearly gapless cell's index can be a fifth from the others'.", "check_against_measurements": {"summary": "Against measurements on chalcogenide films and glasses, this method's mean error, and its root-mean-square error in a change, were: density 3% low and 4% (32 cases, and 1 with no value); Young's modulus 14% low and 20% (32 cases); index 7% high and 11% (18 cases); dielectric constant κ 4% high and 24% (8 cases, and 2 with no value); Tauc gap 22% low and 29% (27 cases). Over amorphous materials of all sorts, they were 1% high and 2% for 50 bond lengths, and 1% high and 13% for 53 coordination numbers. Between like materials the Tauc gap did no better than predicting no change. There were too few cases to judge dielectric constant κ. No formation energy or thermal conductivity was compared.", "properties": {"density": {"bar": "met", "least_change_taken_as_resolved": "10%"}, "Young's modulus": {"bar": "missed, with an error in a change of 20%, against a bar of 13% and 44% for predicting no change", "least_change_taken_as_resolved": "22%"}, "refractive index": {"bar": "missed, with an error in a change of 11%, against a bar of 3.5% and 22% for predicting no change", "least_change_taken_as_resolved": "13%"}, "mean bond length": {"bar": "missed, with an error in a change of 2.7% among films, against a bar of 2% and 22% for predicting no change", "least_change_taken_as_resolved": "4%"}, "mean coordination number": {"bar": "missed, with an error in a change of 13% (15% among films), against a bar of 10% and 69% for predicting no change", "least_change_taken_as_resolved": "17%"}}, "failed": {"Tauc gap, between like materials": "an error in a change of 29%, against a bar of 9% and 24% for predicting no change"}}, "atoms_in_the_cell": {"Ge": 8, "Se": 65, "Te": 27}, "density_g_per_cm3": 4.61, "youngs_modulus_gpa": 11.811, "mean_coordination": 2.24, "mean_bond_length_angstrom": 2.497, "formation_energy_ev_per_atom": 0.035, "bulk_modulus_gpa": 11.033, "shear_modulus_gpa": 4.468, "failures": [], "structure_from_the_learned_potential": {"cubic_cell_side_angstrom": 14.824, "positions_angstrom": {"Ge": [[7.88, 12.809, 8.455], [10.229, 13.761, 14.077], [2.572, 13.409, 4.999], [11.679, 3.784, 7.655], [3.633, 7.838, 6.891], [6.114, 3.765, 2.914], [8.922, 4.963, 8.188], [14.255, 10.527, 10.95]], "Se": [[9.601, 7.391, 11.428], [9.733, 3.856, 6.252], [11.826, 3.969, 2.77], [1.183, 6.455, 2.671], [10.074, 11.369, 6.198], [4.773, 11.213, 11.033], [7.892, 13.399, 4.456], [2.113, 14.653, 6.977], [1.29, 1.247, 0.045], [10.795, 11.49, 14.459], [11.668, 1.739, 3.405], [6.043, 4.282, 5.245], [1.154, 6.025, 5.0], [5.293, 8.66, 8.408], [3.343, 5.556, 9.765], [0.969, 11.041, 12.693], [7.911, 10.907, 6.978], [11.006, 7.652, 0.007], [8.383, 8.253, 9.561], [13.394, 10.661, 7.646], [6.469, 6.578, 5.25], [4.051, 4.321, 1.867], [4.566, 12.808, 12.797], [2.814, 0.074, 3.142], [11.184, 10.14, 7.99], [9.67, 8.223, 1.907], [13.545, 9.609, 1.755], [12.294, 4.037, 0.399], [12.13, 9.869, 11.789], [13.284, 5.398, 7.21], [5.168, 1.224, 10.707], [1.878, 9.385, 6.996], [0.588, 12.07, 4.788], [9.42, 14.468, 7.92], [8.664, 14.589, 0.871], [3.972, 9.239, 11.972], [14.513, 1.864, 8.758], [5.88, 8.39, 13.061], [10.623, 4.316, 9.736], [6.15, 1.406, 2.926], [14.255, 0.69, 10.729], [14.119, 12.218, 9.28], [14.105, 4.357, 10.817], [5.605, 2.995, 12.188], [6.921, 6.732, 1.162], [3.059, 5.547, 7.431], [8.693, 11.746, 10.455], [3.981, 12.409, 2.033], [4.481, 12.001, 5.155], [6.928, 2.041, 13.849], [11.71, 12.694, 2.545], [6.735, 4.318, 8.807], [4.532, 7.778, 4.682], [7.975, 4.662, 1.76], [2.153, 2.843, 13.246], [10.08, 6.804, 3.655], [3.306, 8.652, 0.946], [11.983, 7.729, 4.864], [0.988, 7.556, 11.944], [0.496, 13.293, 13.073], [0.262, 8.509, 9.917], [5.64, 13.567, 8.585], [9.237, 7.245, 7.62], [12.24, 0.208, 14.393], [12.562, 1.584, 7.432]], "Te": [[4.195, 11.552, 7.668], [14.759, 3.841, 5.585], [8.329, 10.967, 13.931], [2.535, 2.489, 4.282], [13.702, 13.127, 0.524], [9.408, 2.222, 13.107], [13.128, 2.447, 12.335], [4.885, 5.78, 14.72], [5.738, 6.476, 9.9], [12.051, 10.068, 3.923], [8.193, 1.034, 4.444], [3.187, 14.67, 11.746], [2.06, 10.922, 1.503], [1.577, 5.066, 14.213], [5.639, 9.682, 0.482], [8.381, 13.742, 11.997], [13.7, 7.091, 1.607], [0.259, 2.841, 1.736], [3.794, 1.698, 6.634], [1.58, 9.781, 4.294], [9.347, 1.014, 10.284], [12.161, 13.77, 4.799], [10.327, 5.206, 13.991], [13.94, 5.95, 12.794], [14.103, 0.797, 3.643], [7.778, 12.472, 1.912], [11.972, 7.645, 10.497]]}}, "structure_relaxed_by_dft": {"cubic_cell_side_angstrom": 14.887, "positions_angstrom": {"Ge": [[8.066, 12.731, 8.481], [9.967, 13.96, 13.792], [2.545, 13.668, 5.178], [11.615, 3.909, 7.688], [3.664, 7.872, 6.826], [6.299, 3.261, 3.185], [8.915, 5.194, 8.378], [14.218, 10.378, 11.199]], "Se": [[9.388, 7.375, 11.629], [9.572, 4.021, 6.426], [11.931, 4.216, 2.48], [1.251, 6.196, 2.7], [10.31, 11.017, 6.324], [4.92, 11.243, 11.1], [9.172, 13.509, 4.456], [2.043, 14.859, 7.165], [1.243, 1.32, 14.638], [10.196, 11.574, 13.814], [11.634, 1.991, 2.938], [5.99, 4.014, 5.459], [1.149, 5.975, 5.052], [5.317, 8.756, 8.347], [3.341, 5.751, 9.798], [1.068, 11.017, 12.672], [8.071, 10.882, 6.969], [10.718, 7.981, 0.529], [8.315, 8.521, 9.803], [13.485, 10.857, 7.911], [6.536, 6.293, 5.39], [4.302, 3.743, 1.922], [4.396, 12.989, 12.68], [2.668, 0.259, 3.286], [11.471, 9.7, 7.97], [9.677, 8.311, 2.695], [13.909, 9.535, 1.501], [12.053, 4.396, 0.044], [12.522, 9.429, 12.595], [13.26, 5.485, 7.25], [5.089, 1.276, 10.481], [1.989, 9.469, 6.751], [0.701, 12.167, 4.911], [9.483, 14.505, 7.892], [8.749, 14.778, 0.821], [3.98, 9.332, 12.12], [14.386, 1.95, 8.785], [5.698, 8.289, 13.301], [10.681, 4.484, 9.83], [6.518, 0.947, 3.291], [13.948, 0.787, 10.73], [13.633, 12.242, 9.839], [14.263, 4.405, 11.022], [5.644, 2.825, 12.177], [6.862, 6.349, 1.589], [3.15, 5.601, 7.475], [9.044, 11.961, 10.542], [4.306, 12.46, 1.405], [4.642, 12.529, 5.262], [6.99, 1.605, 13.682], [11.907, 12.524, 1.98], [6.768, 4.565, 9.124], [4.688, 7.539, 4.676], [8.127, 4.424, 2.203], [2.254, 2.96, 13.18], [10.508, 6.885, 4.237], [2.93, 8.801, 1.035], [12.77, 7.866, 4.879], [1.086, 7.532, 11.688], [0.394, 13.263, 12.558], [0.031, 8.535, 9.824], [5.81, 13.409, 8.805], [9.075, 7.493, 7.815], [12.134, 0.141, 13.988], [12.462, 1.708, 7.397]], "Te": [[4.256, 11.611, 7.591], [14.712, 3.87, 5.675], [7.661, 11.445, 14.116], [2.556, 2.589, 4.408], [13.677, 13.169, 14.848], [9.436, 2.353, 13.06], [13.022, 2.562, 12.402], [5.319, 5.079, 14.87], [5.713, 6.746, 10.036], [12.672, 10.057, 3.815], [7.936, 0.515, 5.565], [3.103, 14.771, 11.421], [2.081, 11.475, 1.313], [1.997, 5.229, 14.165], [5.334, 9.286, 0.818], [8.066, 14.006, 11.736], [13.945, 7.041, 1.631], [0.454, 2.96, 1.592], [3.736, 1.84, 6.818], [1.977, 10.191, 3.938], [9.39, 1.238, 10.376], [11.815, 13.773, 4.168], [9.955, 5.779, 14.406], [14.251, 6.076, 12.974], [14.061, 0.967, 3.033], [7.843, 12.585, 1.75], [11.828, 7.573, 10.941]]}}, "run_times": ["melt and quench on a learned NEP in LAMMPS, and an anneal on PET-MAD-S 1.6, 6 runs (100 atoms): 1,018 to 1,848 s each on 4 vCPUs (AMD EPYC).", "r²SCAN+rVV10 relaxation in VASP, 6 runs (100 atoms): 877 to 2,865 s each on 16 vCPUs (AMD EPYC, Intel Xeon).", "r²SCAN response to a field in VASP, 3 runs (100 atoms): 2,375 to 4,124 s each on 16 vCPUs (AMD EPYC, Intel Xeon).", "r²SCAN+rVV10 force constants in VASP, 3 runs (100 atoms): 546 to 683 s each on 16 vCPUs (AMD EPYC, Intel Xeon).", "r²SCAN+rVV10 elastic constants in VASP, 5 runs (100 atoms): 1,035 to 2,158 s each on 16 vCPUs (AMD EPYC, Intel Xeon).", "HSE06 levels in VASP, 3 runs (100 atoms): 199 to 289 s each on 16 vCPUs (AMD EPYC, Intel Xeon).", "r²SCAN optical spectrum in VASP, 3 runs (100 atoms): 523 to 898 s each on 16 vCPUs (AMD EPYC)."]}